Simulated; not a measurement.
{"formula": "Hg2CdTeSe2", "space_group": "Cmc2_1", "property": "quasiparticle band gap", "method": {"name": "G₀W₀ from HSE06, without phonons or spin–orbit coupling", "program": "dft", "known_error": "In our tests on six crystals whose gaps in r²SCAN are too narrow to start from, G₀W₀ from HSE06 without spin–orbit coupling was 0.1 to 0.5 eV wider than the measured gap."}, "notes": ["Spin–orbit coupling on Hg and Te can narrow the gap by tenths of an eV or more where their p or d states form a band edge, above all a degenerate one.", "The DFT code gives the quasiparticle levels, and our own scripts extrapolate them in plane waves and k-points and interpolate them onto a denser mesh of k-points."], "caution": "The crystal's structure or ground state is in some doubt; see the notes after the results.", "structure": {"cell": {"a": 13.253, "b": 7.657, "c": 7.261}, "sites": [["Hg", "8b", 0.1714, 0.1624, 0], ["Cd", "4a", 0, 0.3137, 0.4726], ["Te", "4a", 0, 0.3329, 0.861], ["Se", "8b", 0.1694, 0.1632, 0.3675]], "relaxed_in": "r²SCAN+rVV10", "starting_structure": "a calculated one from the Alexandria database"}, "values": {"band_gap_eV": 0.58, "gap_type": "direct", "valence_top_at": "Γ", "conduction_bottom_at": "Γ", "least_direct_gap_eV": 0.58, "numerical_error_eV": 0.07, "quasiparticle_weight_at_valence_top": 0.73, "quasiparticle_weight_at_conduction_bottom": 0.75, "gap_between_the_same_states_in_HSE06_eV": 0.46, "gap_between_the_same_states_with_bare_exchange_eV": 5.2, "band_gap_with_spin_orbit_eV": null}, "ground_state": {"method": "r²SCAN+rVV10", "program": "dft", "energy_above_hull_meV_per_atom": 43, "band_gap_eV": 0.0, "band_gap_with_spin_orbit_eV": 0.0, "magnetic_order": "none"}, "notes_on_the_results": {"notes": ["On 27 k-points, with the screening and the empty bands cut off at 100 eV, G₀W₀'s gap is an unconverged 0.47 eV. Extrapolating the mesh, from 8 and 27 points, changes that by +0.05 eV. Extrapolating the basis, by runs with harder PAW files and cutoffs of up to 260 eV on a coarser mesh, and by a remainder that is fitted to higher cutoffs in small cells, changes it by +0.07 eV. The numerical error is about ±0.07 eV, mostly from the basis.", "Spin–orbit coupling leaves r²SCAN with little or no gap, so its effect isn't estimated.", "The gap with spin–orbit coupling isn't given. The coupling's effect is taken from r²SCAN's band edges, and without a hybrid the crystal has hardly any gap.", "The remaining notes are on the crystal's structure and ground state.", "The ground state's bands, in r²SCAN+rVV10, touch or overlap only slightly, and that functional can close a real gap."]}, "run_times": {"this_property": ["G₀W₀@HSE06 quasiparticle energies with their ground state, 4 runs (12 atoms): from 31 s (2 k-points, 1,008 bands, 105 eV screening cutoff) to 11 min (2 k-points, 3,615 bands, 260 eV screening cutoff) on 16 vCPUs, summing to 17 min.", "G₀W₀@HSE06 quasiparticle energies with their ground state (12 atoms, 3×3×3 k-mesh, 945 bands, 100 eV screening cutoff): 59 s on 60 vCPUs (AMD EPYC).", "G₀W₀@HSE06 quasiparticle energies with their ground state (12 atoms, 2 k-points, 945 bands, 100 eV screening cutoff): 56 s on 4 vCPUs (AMD EPYC).", "r²SCAN+rVV10 single point with band energies (12 atoms, 120 k-points, bands at 8 k-points): 50 s on 4 vCPUs (Intel Xeon Platinum 8488C).", "r²SCAN single point (12 atoms, 36 k-points): 19 s on 4 vCPUs (AMD EPYC).", "r²SCAN single point (12 atoms, 240 k-points): 20 s on 16 vCPUs (AMD EPYC).", "r²SCAN single point with band energies (12 atoms, 120 k-points, bands at 124 k-points): 35 s on 16 vCPUs (AMD EPYC).", "r²SCAN single point with band energies, 3 runs (12 atoms, 120 k-points): from 35 s to 43 s (both of those: bands at 4 k-points) on 4 vCPUs (AMD EPYC), summing to 1.9 min.", "r²SCAN+SOC single point with band energies (12 atoms, 96 k-points, with a search for the band edges over many further k-points): 81 s on 16 vCPUs (AMD EPYC).", "Together these used 6.3 vCPU-hours."]}}